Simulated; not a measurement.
{"formula": "Sr3Pd2Ga3", "space_group": "Cmcm", "property": "orbital make-up of the electronic states", "method": {"name": "r²SCAN, with Löwdin's projections of the states", "program": "our DFT code", "known_error": "In our tests on 61 crystals, our DFT code and VASP agreed within 0.05 eV on a centre and 1 point on a share nine times in ten, but another choice of orbitals often changes a share by 10 to 60% of itself, and typically moves a centre by 0.1 eV, or by 0.3 for an early metal's d and 0.7 for a metal's p."}, "notes": ["Our DFT code projects the states on free atoms' orbitals, made orthogonal by Löwdin's method, and our own script averages over energy, so counts and shares are approximate.", "A shell's centre is the mean energy of the middle 80% of its filled states, over all its element's atoms, and its marks are the means around their 10% and 90% points. Its count includes its share of the bonds, so a formally empty shell has one too.", "Energies are from the Fermi level, and states are counted down to −12 eV, or −17 for Ga 4s and Ga 4p. A shell may have gaps between its marks, so its centre is a mean and needn't be a level. Weight in a distant band can pull a mark far out, and the centre too.", "Densities of states are of both spins, and are converged to about 5%, except beside narrow peaks and in dips. Those at the Fermi level are averaged over about 0.1 eV, so beside a steep edge they take in its tail.", "The rest of the states lies in shells that aren't named, such as most elements' outer s, or in no orbital, as between the atoms. Most metals' empty p shells aren't projected on, so their neighbours' counts and shares take in part of that weight.", "The empty d shell of Sr is projected on for the shares, and not for the counts.", "The d shell of Sr is wide enough to take in part of the neighbours' states, so its weight at the Fermi level can be too high."], "values": {"filled_shells": {"Pd 4d": {"electrons_per_atom": 9.4, "centre_eV": -3.27, "lower_mark_eV": -4.2, "upper_mark_eV": -2.3}, "Ga 4s": {"electrons_per_atom": 1.5, "centre_eV": -6.0, "lower_mark_eV": -7.9, "upper_mark_eV": -1.8}, "Ga 4p": {"electrons_per_atom": 2.5, "centre_eV": -1.89, "lower_mark_eV": -4.5, "upper_mark_eV": -0.2}}, "states_at_the_fermi_level_per_eV_per_atom": 0.47, "mean_states_per_eV_per_atom_in_ranges_from_the_fermi_level": {"−1.5 to 0 eV": 0.51, "−0.3 to 0 eV": 0.55, "0 to 0.3 eV": 0.48, "0 to 1.5 eV": 0.55}, "shares_at_the_fermi_level_percent": {"Ga 4p": 53, "Sr 4d": 28, "Pd 4d": 9, "Ga 4s": 3, "the rest": 8}, "states_at_the_fermi_level_per_eV_per_atom_of_its_element": {"Sr 4d": 0.34, "Pd 4d": 0.17, "Ga 4s": 0.037, "Ga 4p": 0.65}}, "structure": {"cell": {"a": 4.302, "b": 11.508, "c": 16.215}, "sites": [["Sr", "4c", 0, 0.1489, 0.25], ["Sr", "8f", 0, 0.4435, 0.1052], ["Pd", "8f", 0, 0.2679, 0.6094], ["Ga", "4c", 0, 0.8519, 0.25], ["Ga", "8f", 0, 0.1697, 0.0374]], "relaxed_in": "r²SCAN", "starting_structure": "a calculated one from the Alexandria database"}, "ground_state": {"method": "r²SCAN", "program": "our DFT code", "energy_above_hull_meV_per_atom": 40, "magnetic_order": "none"}, "notes_on_the_results": {"notes": ["Within 1.5 eV of the Fermi level the density of states, per eV and atom and averaged over about 0.1 eV, is highest (0.74) at +0.40 eV. Within 1.5 eV of the Fermi level it is lowest (0.35) at the lower end of that range."]}, "run_times": {"this_property": ["Our DFT code, r²SCAN single point with density of states, 2 runs (16 atoms, 243 k-points, 1,024-point k-mesh for the density of states): 85 to 90 s each on 16 vCPUs (AMD EPYC).", "Of these, the runs added for the analysis of the shells (methods run: r²SCAN) used 24 vCPU-minutes.", "Of these, the runs added for the analysis of the Fermi level (methods run: r²SCAN) used 23 vCPU-minutes.", "A calculation may also rest on runs that weren't added for it."]}}